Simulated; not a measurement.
{"formula": "TaRuSi", "space_group": "P-62m", "property": "relaxed structure and formation energy", "method": {"name": "r²SCAN", "program": "dft", "known_error": "On alloys and other crystals with few anions or none in our tests, it missed measured formation enthalpies by 0.05 eV per atom and volumes by 1.5% on average. Its competing phases and elements may have used any of our builds. Put on one zero, their energies agreed within 0.13 meV per atom in nine of ten, but about one magnetic run in fifty ended in another state."}, "notes": ["A learned potential took the relaxation's first steps, and DFT finished it. No distortion of lower symmetry was looked for, except any that an order of spins or orbitals brings, so the crystal may be unstable against one.", "The values with spin–orbit coupling rest on a further run, with no atom moved. All the others leave it out.", "The hull is built from a list of measured and predicted phases of these elements, in the same method. Most of those were relaxed by a learned potential and then loosely by DFT, which in a few left the potential's cell as it was.", "In our tests the cohesive energies of 22 transition metals missed by 0.4 eV per atom on average, and a compound carries its elements' errors in proportion.", "The states at the Fermi level are averaged over about 0.1 eV.", "A label such as Si1 counts that element's sites, in the structure's order.", "The formation energy is relative to bcc Ta, hcp Ru and diamond Si."], "structure": {"cell": {"a": 6.332, "c": 3.777}, "sites": [["Ta", "3f", 0.4231, 0, 0], ["Ru", "3g", 0.7516, 0, 0.5], ["Si", "1a", 0, 0, 0], ["Si", "2d", "1/3", "2/3", 0.5]], "relaxed_in": "r²SCAN", "before_relaxation": {"source": "a calculated one from the Alexandria database", "space_group": "P-62m", "cell": {"a": 6.367, "c": 3.804}, "sites": [["Ta", "3f", 0.4226, 0, 0], ["Ru", "3g", 0.7514, 0, 0.5], ["Si", "1a", 0, 0, 0], ["Si", "2d", "1/3", "2/3", 0.5]]}}, "values": {"formation_energy_eV_per_atom": -0.678, "energy_above_hull_meV_per_atom": 31, "cohesive_energy_eV_per_atom": 6.99, "band_gap_eV": 0.0, "states_at_fermi_level_per_eV_per_atom": 0.72, "unenhanced_sommerfeld_coefficient_mJ_per_K2_per_mol_of_atoms": 1.69, "density_g_per_cm3": 11.78, "volume_Å3_per_atom": 14.57, "magnetic_order": "none", "formation_energy_with_spin_orbit_eV_per_atom": -0.68, "band_gap_with_spin_orbit_eV": 0.0, "states_at_fermi_level_with_spin_orbit_per_eV_per_atom": 0.7, "dimensions_of_bonding": 3, "is_polar": false, "nearest_neighbours_Å": {"Ru–Si": 2.42, "Ta–Si": 2.67}, "neighbours": {"Ta": "5 Si (4 at 2.67 and 1 at 2.68 Å), 6 Ru (2 at 2.81 and 4 at 3.00 Å) and 4 Ta at 3.28 Å", "Ru": "4 Si (2 at 2.42 and 2 at 2.46 Å), 2 Ru at 2.72 Å and 6 Ta (2 at 2.81 and 4 at 3.00 Å)", "Si1": "6 Ru at 2.46 Å and 3 Ta at 2.68 Å", "Si2": "3 Ru at 2.42 Å and 6 Ta at 2.67 Å"}, "shortest_distances_of_other_pairs_Å": {"Si–Si": 3.66}, "lowest_mixture_of_other_formulas": [{"formula": "Ta2Ru3Si2", "space_group": "R3m", "share_of_atoms": 0.636, "formation_energy_eV_per_atom": -0.619, "structure_is_from": "OQMD"}, {"formula": "Ta5Si3", "space_group": "I4/mcm", "share_of_atoms": 0.242, "formation_energy_eV_per_atom": -0.669, "structure_is_from": "the Materials Project"}, {"formula": "RuSi", "space_group": "P2_13", "share_of_atoms": 0.121, "formation_energy_eV_per_atom": -0.66, "structure_is_from": "the Materials Project"}], "energy_above_that_mixture_meV_per_atom": -42}, "measured": ["Measured on TaRuSi (Ima2): Sommerfeld coefficient 2.62 mJ/(K² mol of atoms) (at low temperatures, from the heat capacity, on a polycrystal).", "Measured on TaRuSi (Ima2): band gap 0 eV (a metal, no gap).", "Measured on RuSiTa (oI36, Ima2): band gap 0 eV (a metal, no gap)."], "notes_on_the_results": {"notes": ["The crystal lies 31 meV per atom above another structure of this formula, one built by analogy with a form of TaFeSi, in space group Pnma. That structure has a formation energy of −0.709 eV per atom and 14.6 Å³ per atom, and is listed with 12 atoms in its primitive cell. On its own mesh of k-points, that structure's gap is zero in r²SCAN.", "Another structure of this formula, one from the Materials Project in space group Ima2, lies 2 meV per atom below the crystal, which counts as a tie, and has nearly the same volume.", "No lower state came from starting with parallel or opposed spins."]}, "run_times": {"relaxation_and_ground_state": ["The learned potential PET-MAD, first guess at the structure, which DFT may not use (9 atoms): 10 s on 4 vCPUs (AMD EPYC).", "r²SCAN single point, 8 runs: from 8 s (9 atoms, 360 k-points, light settings) to 58 s (18 atoms, 180 k-points, spin-polarised, light settings) on 4 vCPUs, summing to 3.7 min.", "r²SCAN single point, 3 runs (18 atoms, 180 k-points, spin-polarised, light settings): 11 to 36 s each on 16 vCPUs, summing to 58 s.", "r²SCAN relaxation (9 atoms, 360 k-points, 7 steps): 31 s on 4 vCPUs (Intel Xeon).", "r²SCAN single point with band energies (9 atoms, 539 k-points, bands at 168 k-points): 7 s on 16 vCPUs (AMD EPYC).", "r²SCAN single point with density of states (9 atoms, 200 k-points, 1,600-point k-mesh for the density of states): 21 s on 4 vCPUs (Intel Xeon).", "r²SCAN+SOC single point with density of states (9 atoms, 200 k-points, 1,600-point k-mesh for the density of states): 10 s on 16 vCPUs (AMD EPYC).", "Together these used 39 vCPU-minutes."]}}